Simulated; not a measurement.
{"formula": "BaCuScSe3", "space_group": "Cmcm", "property": "surface energy and band edges", "of": {"face": "(0 1 1)", "termination": "Cu, with 2 Se at 0.82 Å beneath it as cut"}, "method": {"name": "r²SCAN on a slab, with HSE06 for the band edges that are marked so", "program": "dft", "known_error": "In our tests on ten faces, ionisation energies were on average 0.4 eV off in HSE06 and 0.8 in r²SCAN, and up to 1.1 and 1.7 too low (MgO), and seven faces' affinities 0.3 and 0.4 eV off on average, and up to 0.9 and 1.2; the surface energy is untested."}, "notes": ["The band edges are the crystal's own, and leave out the face's states in the gap.", "The cut isn't flat, but goes round some atoms.", "The cut breaks 8.5 Ba–Se (3.34 to 3.52 Å), 2.8 Cu–Se (2.42 Å) and 2.8 Sc–Se (2.72 Å) bonds per nm², besides 5.7 Cu–Sc (3.30 Å) contacts, for the two new faces together.", "The slab is bare and stoichiometric. A learned potential (PET-OMat) chose its cut and starting positions, from which r²SCAN relaxed it, with its middle held. A reconstruction may have been missed.", "The remaining notes are on the crystal's structure and ground state.", "r²SCAN puts Cu's and Ag's filled d levels too high, so such a compound's gap is typically 0.6 to 1.1 eV too narrow, and can close."], "values": {"surface_energy_J_per_m2": 0.49, "ionisation_energy_eV": 4.99, "electron_affinity_eV": 4.12, "ionisation_energy_hse06_eV": 5.43, "electron_affinity_hse06_eV": 3.98, "gap_at_face_eV": 0.61, "filled_surface_states_above_valence_top_eV": 0.26, "tensile_surface_stress_averaged_over_directions_N_per_m": 0.8, "outer_atoms_move_out_from_slab_middle_A": {"Cu": -0.43}}, "structure": {"cell": {"a": 4.061, "b": 13.928, "c": 10.247}, "sites": [["Ba", "4c", 0, 0.2525, 0.25], ["Cu", "4c", 0, 0.5329, 0.25], ["Sc", "4a", 0, 0, 0], ["Se", "4c", 0, 0.9345, 0.25], ["Se", "8f", 0, 0.3709, 0.5532]], "relaxed_in": "r²SCAN", "starting_structure": "a calculated one, made by putting other elements into a structure from the Materials Project or the Crystallography Open Database and relaxing it with the learned potential PET-OMat", "slab": {"atoms": 60, "thickness_A": 20.6, "surface_cell": {"a": 4.06, "b": 17.29, "gamma": 90.0}}}, "ground_state": {"method": "r²SCAN", "program": "dft", "energy_above_hull_meV_per_atom": 0, "magnetic_order": "none"}, "run_times": {"this_property": ["The learned potential PET-OMat, first guess at the structure, which DFT may not use (12 atoms): 10 s on 4 vCPUs (AMD EPYC).", "The learned potential PET-OMat, screening and relaxations of candidate slabs, 3 runs (at most 128 atoms): from 43 s (1 face) to 3.8 min (14 faces) on 16 vCPUs, summing to 5.3 min.", "r²SCAN relaxation in a fixed cell, 6 runs (cell with vacuum): from 49 s (48 atoms, 9 k-points, 5 steps) to 1.8 min (108 atoms, 6 k-points, 7 steps) on 16 vCPUs (AMD EPYC), summing to 8.0 min.", "r²SCAN single point, 9 runs: from 21 s (12 atoms, 153 k-points) to 83 s (108 atoms, 9 k-points, cell with vacuum) on 16 vCPUs, summing to 7.3 min.", "r²SCAN single point, 3 runs: from 25 s (12 atoms, 132 k-points) to 49 s (36 atoms, 4 k-points, cell with vacuum) on 4 vCPUs (AMD EPYC), summing to 1.8 min.", "r²SCAN single point with band energies, 3 runs (cell with vacuum): from 2.0 min (60 atoms, 14 k-points, bands at 21 k-points) to 3.1 min (108 atoms, 9 k-points, bands at 12 k-points) on 16 vCPUs (AMD EPYC), summing to 7.3 min.", "r²SCAN single point with band energies, 2 runs (12 atoms, bands at 1 k-point): 13 s (81 k-points) and 15 s (96 k-points) on 4 vCPUs (AMD EPYC).", "HSE06 single point with band energies (12 atoms, 81 k-points, bands at 1 k-point): 40 s on 16 vCPUs (Intel Xeon).", "HSE06 single point, 3 runs (4 k-points, cell with vacuum): from 97 s (36 atoms) to 8.1 min (72 atoms) on 16 vCPUs (AMD EPYC), summing to 12 min.", "Together these used 11 vCPU-hours.", "These runs were for 3 cuts of its faces together."]}}